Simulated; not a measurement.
{"material": "Fm-3m Pd(111) on R-3c InF₃(0001)", "family": "metals on semiconductors and insulators", "design": {"substrate": "InF3", "film": "Pd", "fit": 1}, "method": "One abrupt interface between two stoichiometric slabs in vacuum, at 0 K, with the film strained to the substrate. Indices are on the axes of each space group's standard setting. Each crystal was relaxed beforehand in r²SCAN+rVV10 in VASP. The learned potential PET-MAD ranked its faces and endings, and with D3 chose the arrangement, and but for magnetic metals and some other magnets set the film's thinning and inner displacements and each slab's far face, which DFT holds as they are. r²SCAN+rVV10 in our DFT code (PAW, 480 eV, dipole correction) relaxed up to 6 Å on each side of the interface, and the same atoms of each slab alone, for up to three pairs of endings. The values are those of the pair with the highest work of separation less the cost of its two cuts, which is the potential's less what the bare slabs gain in DFT. Band edges are those of the unstrained bulk crystals in HSE06, plus any spin–orbit shift from r²SCAN in VASP, lined up by the atoms' potentials in each slab's middle, and followed to the interface along any field there.", "check_against_measurements": {"summary": "The barriers were compared with published measurements on 249 pairs, whatever face was measured and with a pair's two barriers related by its measured gap, and were 0.45 eV off for electrons and 0.53 for holes (root mean square), with the largest misses on wide gaps. Their differences between two substrates under one metal beat predicting none, though for electrons only narrowly without the gaps of over 5 eV, but those between two metals on one substrate didn't: they were 0.44 eV off against 0.38, though 70% of those measured at 0.2 eV or more had the right sign. The works were compared with those of 62 pairs, mostly from liquid drops on ceramics or glass and then raised by 28% (the median by which the solid metals' calculated surface energies exceed their liquids' measured surface tensions), and were 0.76 J/m² too high on average, most of all on nitrides, SiC and diamond, and their differences were worse than predicting none (1.04 against 0.54 J/m²). The dipole is unchecked. Where two metals' barriers were calculated to differ by 0.65 eV or more, the measured difference was typically a third of that, so a ranking of metals is the calculation's, and may not hold in real contacts. The 25 electron barriers that were calculated at 0.6 eV or less, with 1.5 eV or more for holes, were 0.5 eV too low on average. About a fifth of the library was added after this comparison: most of its magnets, ordered alloys and semimetals, every crystal of over 24 atoms, and those with Pr, Nd or a noble gas. Eleven electron barriers with those metals, seven of them Cr's, were then 0.77 eV off, or 0.43 without Cr on BN, which was 2.2 eV too low. Three more were stopped unfinished.", "properties": {"electron barrier": {"bar": "missed, with an error in a change of substrate of 0.63 eV, against a bar of 0.40 and 1.31 for predicting no change", "least_change_taken_as_resolved": "0.65 eV"}, "hole barrier": {"bar": "missed, with an error in a change of substrate of 0.80 eV, against a bar of 0.40 and 1.71 for predicting no change", "least_change_taken_as_resolved": "0.8 eV"}}, "failed": {"a barrier's change between two metals on one substrate": "an error of 0.44 eV, against a bar of 0.40 and 0.38 for predicting no change", "work of separation": "an error in a change of 1.04 J/m², against a bar of 0.45 and 0.54 for predicting no change"}}, "known_limit": "Against measurements of liquid metals on crystals with a gap, this method's works of separation did worse than predicting no change. They are those of ideal, clean faces, and can be many times the measured ones, above all on diamond, SiC and nitrides. Our DFT code often warns that a k-mesh, which is shifted off Γ, lacks the crystal's symmetry. For 107 bulk crystals with that warning, the HSE06 gaps were within 0.1 eV of VASP's. Its effect on the slabs is untested.", "warnings": ["Nothing tests how far the two crystals would react in time, or whether this interface could be grown. Other faces, endings or oxygen contents can give very different values."], "caution": "Some of these results are doubtful; see the notes after them.", "substrate": {"formula": "InF3", "space_group": "R-3c", "lattice_lengths_A": [5.083, 5.083, 14.821], "face": "(0001)", "cells_in_the_ending": 2, "outer_planes_before_relaxing": "In, F₆ at 1.2 Å, In₂ at 2.5 Å", "on_the_relaxed_bare_face": "each element's outermost atom lies at a depth of 0.0 Å for F and 0.8 Å for In", "hse06_gap_eV": 6.44, "r2scan_rvv10_gap_without_spin_orbit_coupling_eV": 5.04, "spin_orbit_coupling_included": true, "bare_ionisation_energy_eV": 11.16, "bare_electron_affinity_eV": 4.72}, "film": {"formula": "Pd", "space_group": "Fm-3m", "lattice_lengths_A": [3.897, 3.897, 3.897], "face": "(111)", "cells_in_the_ending": 1, "outer_planes_before_relaxing": "Pd, Pd at 2.3 Å", "note": "The lattice lengths are the unstrained crystal's, and the bare levels the strained film's.", "bare_work_function_eV": 5.26}, "fit": "13 cells of Pd(111) on 4 of InF₃(0001), with [3-41] along [1-210], in 89.5 Å² and 206 atoms; the film is strained by +2.3% and +2.3% in the plane and −2.0% along its normal", "values": {"electron_barrier_eV": 1.75, "hole_barrier_eV": 4.69, "work_of_separation_J_per_m2": 0.7, "shortest_distance_across_A": 2.16, "interface_dipole_eV": -1.2}, "standard_errors": {}, "definitions": {"electron_barrier_eV": "The substrate's conduction edge less the Fermi level.", "hole_barrier_eV": "The Fermi level less the substrate's valence edge.", "work_of_separation_J_per_m2": "The energy to part the interface into two relaxed slabs, with the film still strained.", "shortest_distance_across_A": "The shortest distance between an atom of the substrate and one of the film.", "interface_dipole_eV": "How far joining raises the film's levels against the substrate's, from where a common vacuum level puts them."}, "search": ["the learned potential PET-MAD, with D3's dispersion, relaxed 32 placings, and has a work of separation of 0.80 J/m² for this one", "InF₃(0001) is made neutral by a partly filled outer plane, and ends, before relaxing and in 2 cells of its face, in In, F₆ at 1.2 Å, In₂ at 2.5 Å"], "other_endings": [], "bonding": "shortest distance across 2.16 Å (Pd–F, the film's atom first); contacts within 1.17 times their covalent radii and 0.7 Å of both atoms' shortest: Pd–F 4.5 per nm² at 2.16–2.28 Å, Pd–In 6.7 per nm² at 2.55–2.83 Å", "structure": {"cell_A": [[-10.165, 0.0, 0.0], [5.083, -8.804, 0.0], [0.0, 0.0, 44.8]], "symbols": "In F F F F F F In In F F F F F F In In F F F F F F In In F F F F F F In In F F F F F F In In F F F F F F In In F F F F F F In In F F F F F F In In F F F F F F In In F F F F F F In In F F F F F F In In F F F F F F In In F F F F F F In In F F F F F F In In F F F F F F In In F F F F F F In Pd Pd Pd Pd Pd Pd Pd Pd Pd Pd Pd Pd Pd Pd Pd Pd Pd Pd Pd Pd Pd Pd Pd Pd Pd Pd Pd Pd Pd Pd Pd Pd Pd Pd Pd Pd Pd Pd Pd Pd Pd Pd Pd Pd Pd Pd Pd Pd Pd Pd Pd Pd Pd Pd Pd Pd Pd Pd Pd Pd Pd Pd Pd Pd Pd Pd Pd Pd Pd Pd Pd Pd Pd Pd Pd Pd Pd Pd", "substrate_atoms": 128, "positions_from_the_learned_potential_A": [[-4.9, -2.67, 8.04], [-2.79, -2.62, 7.27], [0.46, -3.31, 7.13], [-1.81, -5.17, 7.45], [-4.33, -6.94, 7.29], [-5.03, -4.46, 7.03], [2.29, -5.23, 7.14], [-2.24, -0.78, 7.98], [-6.12, -6.06, 7.88], [-0.73, -4.43, 9.68], [-3.57, -3.01, 9.65], [-0.91, -1.38, 9.53], [-6.06, -4.49, 9.38], [4.2, -7.34, 9.54], [-3.33, -5.94, 9.57], [-2.52, -4.42, 10.76], [2.53, -4.38, 10.8], [0.87, -4.37, 12.0], [0.81, -1.47, 12.0], [-1.67, -2.97, 12.0], [-4.21, -4.37, 12.0], [-1.74, -5.87, 12.0], [-4.21, -7.37, 12.0], [0.0, -2.93, 13.24], [-5.08, -2.93, 13.24], [-0.87, -1.5, 14.47], [-0.81, -4.4, 14.47], [-5.95, -7.3, 14.47], [-3.41, -5.9, 14.47], [-5.89, -4.4, 14.47], [-3.41, -2.9, 14.47], [-2.54, -1.47, 15.71], [-5.08, -5.87, 15.71], [-6.76, -5.83, 16.94], [-4.28, -7.34, 16.94], [0.87, -4.44, 16.94], [-1.67, -5.83, 16.94], [-1.74, -2.93, 16.94], [-4.21, -4.44, 16.94], [-7.62, -4.4, 18.18], [-2.54, -4.4, 18.18], [1.67, -2.97, 19.41], [-0.81, -1.47, 19.41], [-5.95, -4.37, 19.41], [-3.41, -2.97, 19.41], [-3.35, -5.87, 19.41], [-0.87, -4.37, 19.41], [-0.01, -2.93, 20.58], [-5.05, -2.93, 20.66], [-4.35, -7.29, 21.7], [-4.41, -4.44, 22.04], [3.17, -5.86, 21.96], [-1.64, -2.89, 21.9], [0.9, -4.26, 21.92], [-1.6, -5.89, 21.81], [-5.31, -6.09, 23.07], [-2.28, -1.29, 23.06], [-5.19, -4.54, 24.55], [4.06, -7.13, 24.64], [-3.42, -6.39, 24.0], [-1.04, -4.35, 24.11], [-3.3, -2.54, 24.39], [-0.88, -1.23, 24.58], [-3.01, -4.54, 24.76], [-2.36, -7.07, 8.04], [-0.25, -7.02, 7.27], [3.0, -7.72, 7.13], [-4.35, -0.77, 7.45], [-6.88, -2.54, 7.29], [-7.57, -0.06, 7.03], [-0.25, -0.82, 7.14], [0.3, -5.18, 7.98], [-8.66, -1.65, 7.88], [-3.27, -0.03, 9.68], [-1.03, -7.41, 9.65], [1.64, -5.78, 9.53], [-8.6, -0.09, 9.38], [1.66, -2.93, 9.54], [-5.87, -1.54, 9.57], [-5.06, -0.01, 10.76], [5.07, -8.78, 10.8], [3.41, -8.77, 12.0], [3.35, -5.87, 12.0], [0.87, -7.37, 12.0], [-1.67, -8.77, 12.0], [-4.28, -1.47, 12.0], [-6.76, -2.97, 12.0], [2.54, -7.34, 13.24], [-2.54, -7.34, 13.24], [1.67, -5.9, 14.47], [1.74, -8.8, 14.47], [-8.49, -2.9, 14.47], [-5.95, -1.5, 14.47], [-3.35, -8.8, 14.47], [-0.87, -7.3, 14.47], [0.0, -5.87, 15.71], [-7.62, -1.47, 15.71], [-9.3, -1.43, 16.94], [-6.82, -2.93, 16.94], [-1.67, -0.04, 16.94], [-4.21, -1.43, 16.94], [0.81, -7.34, 16.94], [-6.76, -0.04, 16.94], [-5.08, -8.8, 18.18], [0.0, -8.8, 18.18], [4.21, -7.37, 19.41], [1.74, -5.87, 19.41], [-3.41, -8.77, 19.41], [-0.87, -7.37, 19.41], [-5.89, -1.47, 19.41], [1.67, -8.77, 19.41], [2.52, -7.33, 20.58], [-2.54, -7.36, 20.65], [-6.87, -2.98, 21.67], [-7.06, -0.09, 22.0], [0.66, -1.53, 22.02], [0.86, -7.29, 21.84], [3.52, -8.57, 21.92], [-3.97, -1.52, 21.8], [-7.78, -1.79, 23.09], [0.1, -5.78, 23.03], [-7.75, -0.4, 24.69], [-8.26, -3.11, 24.59], [-5.77, -1.88, 23.74], [1.62, -8.69, 24.09], [-0.94, -7.2, 24.13], [1.35, -5.86, 24.67], [-5.39, -0.22, 24.82], [-5.09, -0.25, 37.77], [-3.92, -1.38, 35.57], [-2.75, -2.51, 33.39], [-5.1, -0.23, 31.22], [-3.93, -1.36, 29.06], [-5.51, -1.86, 26.91], [-0.79, -6.34, 37.77], [0.38, -7.47, 35.57], [1.55, -8.6, 33.39], [-0.78, -6.33, 31.21], [0.42, -7.44, 29.04], [-1.22, -7.87, 26.98], [1.94, -7.02, 37.77], [3.11, -8.15, 35.57], [-0.8, -0.48, 33.39], [1.97, -7.02, 31.19], [3.15, -8.17, 28.99], [1.54, -8.61, 26.84], [-1.58, -3.63, 37.77], [-0.41, -4.76, 35.57], [0.77, -5.89, 33.39], [-1.57, -3.64, 31.2], [-0.34, -4.76, 29.03], [-1.95, -5.24, 26.98], [1.16, -4.31, 37.77], [2.33, -5.44, 35.57], [3.51, -6.57, 33.39], [1.19, -4.31, 31.19], [2.38, -5.45, 28.94], [0.77, -5.9, 26.76], [-6.27, -4.99, 37.77], [-5.1, -6.12, 35.57], [-3.92, -7.25, 33.39], [-6.27, -5.0, 31.21], [-5.11, -6.14, 29.03], [3.51, -6.6, 26.74], [-2.36, -0.93, 37.77], [-1.19, -2.05, 35.57], [-0.01, -3.18, 33.39], [-2.35, -0.93, 31.2], [-1.19, -2.08, 28.99], [-2.79, -2.51, 26.85], [0.38, -1.6, 37.77], [1.55, -2.73, 35.57], [-7.44, -3.86, 33.39], [0.38, -1.62, 31.18], [1.55, -2.72, 28.96], [-0.05, -3.21, 26.75], [-7.05, -2.28, 37.77], [-5.88, -3.41, 35.57], [-4.7, -4.54, 33.39], [-7.07, -2.28, 31.21], [-5.93, -3.42, 29.05], [-7.48, -3.83, 26.71], [-4.31, -2.96, 37.77], [-3.14, -4.09, 35.57], [-1.97, -5.22, 33.39], [-4.33, -2.94, 31.22], [-3.19, -4.07, 29.06], [-4.77, -4.55, 26.88], [-5.49, -7.7, 37.77], [-9.4, -0.02, 35.57], [-8.22, -1.15, 33.39], [-5.48, -7.71, 31.21], [-9.42, -0.04, 28.99], [-0.81, -0.53, 26.73], [-2.75, -8.38, 37.77], [-6.66, -0.7, 35.57], [-5.49, -1.83, 33.39], [-2.77, -8.38, 31.23], [-6.68, -0.7, 29.08], [-8.22, -1.13, 26.8], [-3.53, -5.67, 37.77], [-2.36, -6.79, 35.57], [-1.19, -7.92, 33.39], [-3.55, -5.65, 31.24], [-2.4, -6.79, 29.12], [-3.91, -7.22, 26.81]], "relaxed_positions_A": [[-4.9, -2.67, 8.04], [-2.79, -2.62, 7.27], [0.46, -3.31, 7.13], [-1.81, -5.17, 7.45], [-4.33, -6.94, 7.29], [-5.03, -4.46, 7.03], [2.29, -5.23, 7.14], [-2.24, -0.78, 7.98], [-6.12, -6.06, 7.88], [-0.73, -4.43, 9.68], [-3.57, -3.01, 9.65], [-0.91, -1.38, 9.53], [-6.06, -4.49, 9.38], [4.2, -7.34, 9.54], [-3.33, -5.94, 9.57], [-2.52, -4.42, 10.76], [2.53, -4.38, 10.8], [0.87, -4.37, 12.0], [0.81, -1.47, 12.0], [-1.67, -2.97, 12.0], [-4.21, -4.37, 12.0], [-1.74, -5.87, 12.0], [-4.21, -7.37, 12.0], [0.0, -2.93, 13.24], [-5.08, -2.93, 13.24], [-0.87, -1.5, 14.47], [-0.81, -4.4, 14.47], [-5.95, -7.3, 14.47], [-3.41, -5.9, 14.47], [-5.89, -4.4, 14.47], [-3.41, -2.9, 14.47], [-2.54, -1.47, 15.71], [-5.08, -5.87, 15.71], [-6.76, -5.83, 16.94], [-4.28, -7.34, 16.94], [0.87, -4.44, 16.94], [-1.67, -5.83, 16.94], [-1.74, -2.93, 16.94], [-4.21, -4.44, 16.94], [-7.62, -4.4, 18.18], [-2.54, -4.4, 18.18], [1.67, -2.97, 19.41], [-0.81, -1.47, 19.41], [-5.95, -4.37, 19.41], [-3.41, -2.97, 19.41], [-3.35, -5.87, 19.41], [-0.87, -4.37, 19.41], [0.0, -2.94, 20.61], [-5.06, -2.92, 20.68], [-4.35, -7.27, 21.72], [-4.44, -4.45, 21.96], [3.2, -5.89, 21.98], [-1.65, -2.9, 21.86], [0.87, -4.31, 21.92], [-1.6, -5.88, 21.76], [-5.27, -6.05, 23.1], [-2.24, -1.32, 23.05], [-5.2, -4.49, 24.53], [4.08, -7.1, 24.67], [-3.36, -6.28, 23.96], [-1.09, -4.36, 24.09], [-3.33, -2.57, 24.27], [-0.87, -1.24, 24.6], [-3.01, -4.5, 24.93], [-2.36, -7.07, 8.04], [-0.25, -7.02, 7.27], [3.0, -7.72, 7.13], [-4.35, -0.77, 7.45], [-6.88, -2.54, 7.29], [-7.57, -0.06, 7.03], [-0.25, -0.82, 7.14], [0.3, -5.18, 7.98], [-8.66, -1.65, 7.88], [-3.27, -0.03, 9.68], [-1.03, -7.41, 9.65], [1.64, -5.78, 9.53], [-8.6, -0.09, 9.38], [1.66, -2.93, 9.54], [-5.87, -1.54, 9.57], [-5.06, -0.01, 10.76], [5.07, -8.78, 10.8], [3.41, -8.77, 12.0], [3.35, -5.87, 12.0], [0.87, -7.37, 12.0], [-1.67, -8.77, 12.0], [-4.28, -1.47, 12.0], [-6.76, -2.97, 12.0], [2.54, -7.34, 13.24], [-2.54, -7.34, 13.24], [1.67, -5.9, 14.47], [1.74, -8.8, 14.47], [-8.49, -2.9, 14.47], [-5.95, -1.5, 14.47], [-3.35, -8.8, 14.47], [-0.87, -7.3, 14.47], [0.0, -5.87, 15.71], [-7.62, -1.47, 15.71], [-9.3, -1.43, 16.94], [-6.82, -2.93, 16.94], [-1.67, -0.04, 16.94], [-4.21, -1.43, 16.94], [0.81, -7.34, 16.94], [-6.76, -0.04, 16.94], [-5.08, -8.8, 18.18], [0.0, -8.8, 18.18], [4.21, -7.37, 19.41], [1.74, -5.87, 19.41], [-3.41, -8.77, 19.41], [-0.87, -7.37, 19.41], [-5.89, -1.47, 19.41], [1.67, -8.77, 19.41], [2.53, -7.33, 20.6], [-2.55, -7.35, 20.67], [-6.89, -2.95, 21.69], [-7.13, -0.12, 21.94], [0.66, -1.58, 22.07], [0.84, -7.25, 21.8], [3.55, -8.62, 21.85], [-3.93, -1.51, 21.74], [-7.76, -1.77, 23.15], [0.04, -5.8, 23.06], [-7.88, -0.44, 24.76], [-8.15, -3.18, 24.6], [-5.74, -1.75, 23.7], [1.68, -8.66, 23.99], [-0.94, -7.37, 24.0], [1.27, -5.9, 24.7], [-5.23, -0.22, 24.93], [-5.06, -0.29, 37.85], [-3.89, -1.42, 35.64], [-2.72, -2.54, 33.47], [-5.08, -0.24, 31.31], [-3.92, -1.36, 29.16], [-5.51, -1.87, 27.0], [-0.76, -6.38, 37.85], [0.41, -7.51, 35.64], [1.58, -8.64, 33.47], [-0.76, -6.35, 31.3], [0.42, -7.44, 29.12], [-1.21, -7.88, 27.05], [1.98, -7.06, 37.85], [3.15, -8.19, 35.64], [-0.76, -0.51, 33.47], [2.0, -7.04, 31.25], [3.18, -8.18, 29.06], [1.58, -8.62, 26.96], [-1.54, -3.67, 37.85], [-0.37, -4.8, 35.64], [0.8, -5.93, 33.47], [-1.54, -3.66, 31.28], [-0.3, -4.77, 29.11], [-1.93, -5.26, 27.12], [1.19, -4.35, 37.85], [2.36, -5.48, 35.64], [3.54, -6.61, 33.47], [1.24, -4.34, 31.25], [2.41, -5.47, 28.98], [0.78, -5.89, 26.81], [-6.23, -5.03, 37.85], [-5.06, -6.16, 35.64], [-3.89, -7.29, 33.47], [-6.24, -5.03, 31.28], [-5.08, -6.16, 29.12], [3.53, -6.62, 26.77], [-2.33, -0.96, 37.85], [-1.16, -2.09, 35.64], [0.02, -3.22, 33.47], [-2.31, -0.95, 31.28], [-1.17, -2.09, 29.08], [-2.79, -2.52, 26.94], [0.41, -1.64, 37.85], [1.58, -2.77, 35.64], [-7.41, -3.9, 33.47], [0.42, -1.65, 31.26], [1.58, -2.74, 29.02], [-0.06, -3.21, 26.85], [-7.02, -2.32, 37.85], [-5.85, -3.45, 35.64], [-4.67, -4.58, 33.47], [-7.04, -2.3, 31.29], [-5.92, -3.44, 29.13], [-7.49, -3.84, 26.74], [-4.28, -3.0, 37.85], [-3.11, -4.12, 35.64], [-1.94, -5.25, 33.47], [-4.31, -2.96, 31.3], [-3.18, -4.08, 29.15], [-4.78, -4.56, 26.97], [-5.45, -7.74, 37.85], [-9.37, -0.06, 35.64], [-8.19, -1.19, 33.47], [-5.44, -7.74, 31.29], [-9.4, -0.07, 29.06], [-0.8, -0.54, 26.77], [-2.72, -8.41, 37.85], [-6.63, -0.74, 35.64], [-5.45, -1.87, 33.47], [-2.75, -8.41, 31.31], [-6.67, -0.71, 29.15], [-8.22, -1.15, 26.84], [-3.5, -5.7, 37.85], [-2.33, -6.83, 35.64], [-1.15, -7.96, 33.47], [-3.53, -5.67, 31.32], [-2.39, -6.83, 29.22], [-3.9, -7.24, 26.91]], "largest_force_eV_per_A": 0.071}, "notes_on_the_results": {"warnings": ["InF₃'s bare levels, and so the dipole, are those of its partly filled plane, and may be far from a real surface's. So may the line-up, where the crystals hardly bond.", "Alone, the slab of InF₃ has rearranged, moving an atom of In by 2.2 Å. Its bare levels are that slab's, and the work is measured against it.", "The calculated cell of InF₃ differs in shape from its measured one by over 5%, so the fit and the strains may not be the real crystal's."]}, "run_times": ["structure search with the learned potential PET-MAD and D3 (206 atoms): 629 s on 16 vCPUs (AMD EPYC).", "r²SCAN+rVV10 potentials and edges of a bulk crystal in our DFT code (8 atoms): 10 s on 16 vCPUs (AMD EPYC).", "HSE06 band edges of a bulk crystal in our DFT code (8 atoms): 8 s on 16 vCPUs (Intel Xeon).", "r²SCAN+rVV10 relaxation of a slab in our DFT code, 3 runs (78 to 206 atoms): 72 to 1,204 s each on 16 vCPUs (Intel Xeon).", "r²SCAN+rVV10 single point of a slab in our DFT code (206 atoms): 319 s on 60 vCPUs (AMD EPYC).", "r²SCAN+rVV10 single point of a slab in our DFT code, 2 runs (78 to 128 atoms): 182 to 186 s each on 16 vCPUs (Intel Xeon)."]}